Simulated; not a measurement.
{"formula": "Sc3RuAu2", "space_group": "P4/mmm", "property": "optical response and colour of a metal", "method": {"name": "r²SCAN", "program": "dft", "known_error": "In our tests on 21 metals, its reflectance near 633 nm missed the measured one by 4 percentage points in the median, but by 19 to 28 in copper, TiN and AuAl₂, and in an earlier test by 38 in VN."}, "notes": ["The spectrum is that of independent particles, without local fields or spin–orbit coupling. The free electrons' damping isn't calculated, but taken as 0.1 eV. The transitions between bands are smeared by 0.1 eV, and their lifetimes, which would smooth peaks and dips, are left out.", "A reflectance is a flat surface's at normal incidence, and the colour is that of its mirror reflection in daylight. They and ε are means over polarisations. The film is free-standing and has that mean ε, and the sunlight is AM1.5G. The sphere is far smaller than the wavelength, and a value for a range is a mean over photon energy.", "r²SCAN puts the filled d bands of Au too high, so any transitions from them begin too low, in a true metal by some tenths of an eV.", "The lowest plasmon is taken as the first energy at which ε₁ rises through zero with an ε₂ under 2, or under 5 if that zero is sharp. The strongest peak of energy loss can lie far higher. Over 8 eV ε₁ often grazes zero, so the plasmon can be many eV wide, and another zero could have counted. Its energy hasn't been tested against measurement."], "values": {"unscreened_plasma_energy_of_free_electrons_eV": 5.38, "least_unscreened_plasma_energy_over_polarisations_eV": 5.17, "polarisation_of_plasmon_and_onset": "along c", "lowest_plasmon_eV": 12.03, "interband_onset_eV": null, "reflectance_percent": {"450 nm": 37, "550 nm": 46, "633 nm": 48, "650 nm": 49}, "permittivity_at_633_nm": {"ε1": -1.3, "ε2": 12}, "interband_ε2": {"0.5 eV": 38, "0.75 eV": 24, "1 eV": 17, "1.25 eV": 19, "1.5 eV": 15, "2 eV": 12, "3 eV": 9.6, "5 eV": 8.8}, "plasmonic_quality_−ε1/ε2_at_633_nm": 0.11, "colour_CIELAB": {"L*": 73, "a*": 0, "b*": 9, "C*": 9}, "sunlight_absorbed_by_an_opaque_piece_percent": 43, "daylight_through_a_10_nm_film_percent": 37, "width_of_hyperbolic_range_eV": 0.0, "absorption_of_a_small_sphere_in_water_um2_per_um3": {"400 to 700 nm": 21, "700 to 1350 nm": 7.4}, "mean_interband_ε2_from_800_to_2500_nm": 21}, "structure": {"cell": {"a": 3.282, "c": 10.193}, "sites": [["Sc", "1a", 0, 0, 0], ["Sc", "2g", 0, 0, 0.3499], ["Ru", "1d", 0.5, 0.5, 0.5], ["Au", "2h", 0.5, 0.5, 0.174]], "relaxed_in": "r²SCAN", "starting_structure": "a guess, made by putting other elements into a known structure and scaling its cell"}, "ground_state": {"method": "r²SCAN", "program": "dft", "energy_above_hull_meV_per_atom": 5, "magnetic_order": "none"}, "notes_on_the_results": {"notes": ["The free electrons' plasma energy is 5.38 eV (5.2 across c and 5.8 along c). The plasmon is given for light polarised along c, where the crystal conducts best. That polarisation's ε₁ first rises through zero at 2.43 eV, but with an ε₂ of 7.3 that is too damped to count as a plasmon. The lowest zero that is sharp, or has little loss, is the plasmon at 12.03 eV.", "Up to 8 eV, the mean ε₂ of the transitions between bands has a local peak of 15 at 4.0 eV. For light polarised along c, the ε₂ of the transitions between bands is already over 1 at 0.3 eV, the lowest energy that is looked at, so no onset is given. A clear window, in which it stays under 1 just above the plasmon, is looked for only where the plasmon lies under 5 eV.", "Between 0.5 and 5 eV, a small sphere of it in water absorbs with its most prominent peak at 3.12 eV, where its cross-section for each volume is 24 μm² per μm³ and ε is 1.5 + 9.7i for the polarisation that absorbs most. By 5 eV that cross-section has risen further, to 58. The sphere's plasmon needs ε₁ near −3.5 and a small ε₂.", "From 2.03 eV to 2.42 eV, ε₁ is negative for one polarisation and positive for another, and that is the widest of several such stretches. But to count as hyperbolic it has to be larger in size than ε₂ in both, and no such range is 0.05 eV wide. Within that stretch it comes nearest at 2.16 eV, where ε is 0.69 + 13i across c and −2.2 + 8.9i along c."]}, "run_times": {"this_property": ["r²SCAN single point with independent-particle optics (6 atoms, 588 k-points, 147-point k-mesh for the optics, 99 bands, k·p interpolation between the k-points): 36 s on 4 vCPUs (AMD EPYC)."]}}